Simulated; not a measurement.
{"formula": "Ca2Ag3USe6", "space_group": "C2/m", "property": "electric field gradients and quadrupole couplings", "method": {"name": "r²SCAN+rVV10", "program": "dft", "known_error": "In our tests on 74 crystals, none a known magnet or with a U, 83 quadrupole couplings lay typically 10% from the measured ones, but small ones can be far off, and in four salts with nearly degenerate d orbitals Fe's Mössbauer splittings were mostly 1.6 to 3 times too large."}, "notes": ["The gradients are for atoms at rest. Vzz is the tensor's principal value of largest size. A coupling is the size of eQVzz/h, for the isotope's tabulated quadrupole moment Q (Stone, IAEA, INDC(NDS)-0833, 2021). A site's number counts its element's sites in the structure's order.", "Spin–orbit coupling is left out, which can move the gradients at and beside U. In our tests it moved some heavy elements' by next to nothing, and Bi's in Bi₂Se₃ by over half.", "The gradients are those of the magnetic state, whose order, uneven filling of the orbitals or slight distortion can give a site a gradient or an asymmetry that the structure's symmetry forbids. Where it makes a site's atoms differ, the largest is given. An NQR line leaves out the hyperfine field of that order, which would split it.", "The remaining notes are on the crystal's structure and ground state.", "A partly filled 5f shell has several states in r²SCAN, and a calculation can end in one that is up to 0.1 eV per atom above the lowest, with another gap and another ranking of the magnetic orders.", "The ground state's moments on uranium are the spins alone, without the orbital moments that spin–orbit coupling brings. The real moments on uranium, and their order, may be quite different, or they may vanish.", "r²SCAN puts the filled 5f levels of uranium too high and the empty ones too low, so the real gap may be much wider than r²SCAN's.", "r²SCAN+rVV10 can choose the wrong magnetic order, or give one to a crystal that really has none."], "caution": "Some of these results are doubtful; see the notes after them.", "structure": {"cell": {"a": 7.226, "b": 12.619, "c": 6.65, "beta": 110.23}, "sites": [["Ag", "2a", 0, 0, 0], ["Ag", "4g", 0, 0.3427, 0], ["Ca", "4h", 0, 0.1692, 0.5], ["U", "2d", 0, 0.5, 0.5], ["Se", "4i", 0.2543, 0, 0.738], ["Se", "8j", 0.2397, 0.3409, 0.7546]], "relaxed_in": "r²SCAN+rVV10", "starting_structure": "a calculated one from the Alexandria database"}, "values": {"sites": {"Ag1": {"Vzz_1e21_V_per_m2": 3.29, "asymmetry": 0.28}, "Ag2": {"Vzz_1e21_V_per_m2": -3.93, "asymmetry": 0.03}, "Ca": {"Vzz_1e21_V_per_m2": 0.96, "asymmetry": 0.52, "Vzz_axis": "at 65° to its shortest bond (to Se)", "isotope": "43Ca", "quadrupole_coupling_size_MHz": 0.944, "highest_NQR_line_MHz": 0.197}, "U": {"Vzz_1e21_V_per_m2": null}, "Se1": {"Vzz_1e21_V_per_m2": -2.24, "asymmetry": 0.17}, "Se2": {"Vzz_1e21_V_per_m2": -2.71, "asymmetry": 0.88}}}, "ground_state": {"method": "r²SCAN+rVV10", "program": "dft", "energy_above_hull_meV_per_atom": 31, "magnetic_order": "antiferromagnetic"}, "notes_on_the_results": {"notes": ["In 10²¹ V/m², Vzz comes out as +13.4 (asymmetry 0.47) at U. That isn't given as a value, since the f shell may be partly filled, and this calculation can't be relied on for which of its orbitals are filled.", "Where the asymmetry is near 1, Vzz's sign and axis say little.", "The remaining notes are on the crystal's structure and ground state.", "The crystal's relaxation moved far from the starting structure."]}, "run_times": {"this_property": ["r²SCAN+rVV10 single point with electric field gradients (24 atoms, 75 k-points, spin-polarised): 2.3 min on 16 vCPUs (Intel Xeon)."]}}